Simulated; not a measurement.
{"formula": "NaCuPO4", "space_group": "P2_12_12_1", "property": "a calculation that gave no result", "of": {"calculation": "magnetocrystalline anisotropy", "settings": {"functional": "r2SCAN", "self-consistent": false}}, "method": {"name": "magnetocrystalline anisotropy, for the crystal as relaxed in r²SCAN+U (U = 3 eV on Cu)", "program": "dft"}, "notes": ["The remaining notes are on the crystal's structure and ground state.", "A real form can lie above another if it is made at high pressure or temperature. DFT can also misrank two forms, as r²SCAN puts rutile above anatase, and hcp Co above bcc.", "In our tests on ten oxides and oxychlorides of divalent Cu, the gap in r²SCAN with a U missed measured ones by 0.4 eV on average, and was from 1.0 too narrow to 0.4 too wide.", "r²SCAN+U can choose the wrong magnetic order, or give one to a crystal that really has none."], "structure": {"cell": {"a": 4.784, "b": 7.165, "c": 9.72}, "sites": [["Na", "4a", 0.0184, 0.2308, 0.1875], ["Cu", "4a", -0.0016, 0.0649, 0.5432], ["P", "4a", 0.0679, 0.9763, 0.8666], ["O", "4a", 0.1676, 0.034, 0.7224], ["O", "4a", 0.2002, 0.7811, 0.8962], ["O", "4a", 0.2108, 0.1091, 0.971], ["O", "4a", 0.2485, 0.5216, 0.1227]], "relaxed_in": "r²SCAN+U (U = 3 eV on Cu)", "starting_structure": "a calculated one from the Materials Project"}, "ground_state": {"method": "r²SCAN+U", "program": "dft", "energy_above_hull_meV_per_atom": 7, "magnetic_order": "antiferromagnetic"}, "notes_on_the_results": {"notes": ["The anisotropy is not settled, since the spins' response to spin–orbit coupling could not be solved in second variation. Self-consistent runs, which don't need that response, weren't made.", "The remaining notes are on the crystal's structure and ground state.", "The crystal lies 7 meV per atom above another structure of this formula, a measured one (COD 2001497) in space group P2_1/c."]}, "run_times": {"this_calculation": ["r²SCAN single point with force-theorem magnetic anisotropy, stopped by an error (28 atoms, 32 k-points, spin-polarised): 84 s on 16 vCPUs (AMD EPYC).", "r²SCAN single point (28 atoms, 32 k-points, spin-polarised): 36 s on 16 vCPUs (AMD EPYC).", "pymatgen, Ewald sums of magnetic dipoles: 1 s on 4 vCPUs (AMD EPYC).", "Together these used 32 vCPU-minutes."]}}